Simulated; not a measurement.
{"formula": "SrPdNpSe3", "space_group": "P2_1/m", "property": "band gap", "method": {"name": "HSE06, without phonons or spin–orbit coupling", "program": "dft", "known_error": "In our tests HSE06 left no gap in two magnets that are measured to have one of about 1 eV or more."}, "notes": ["The calculation keeps the crystal's symmetry, so it could miss a gap that needs orbitals or charges to order, or atoms to pair.", "The remaining notes are on the crystal's structure and ground state.", "A partly filled 5f shell has several states in r²SCAN, and a calculation can end in one that is up to 0.1 eV per atom above the lowest, with another gap and another ranking of the magnetic orders. In our tests, r²SCAN's volumes for metals with moments on uranium, plutonium or americium ran from 6% too small to 15% too large.", "The ground state's moments on neptunium are the spins alone, without the orbital moments that spin–orbit coupling brings. The real moments on neptunium, and their order, may be quite different, and in many such metals they vanish.", "DFT can miss strong correlation in the 5f bands of neptunium, so the real states at the Fermi level may be quite different.", "r²SCAN+rVV10 can give a metal moments that are too large, or that the real one lacks, and can choose the wrong order."], "caution": "The crystal's structure or ground state is in some doubt; see the notes after the results.", "values": {"band_gap_eV": 0.0}, "structure": {"cell": {"a": 8.496, "b": 4.141, "c": 9.16, "beta": 105.83}, "sites": [["Sr", "2e", 0.193, 0.25, 0.2343], ["Pd", "2e", 0.1016, 0.25, 0.5549], ["Np", "2e", 0.6838, 0.25, 0.1739], ["Se", "2e", 0.0952, 0.25, 0.8634], ["Se", "2e", 0.5633, 0.25, 0.8414], ["Se", "2e", 0.7502, 0.25, 0.489]], "relaxed_in": "r²SCAN+rVV10", "starting_structure": "a calculated one from the Alexandria database"}, "ground_state": {"method": "r²SCAN+rVV10", "program": "dft", "energy_above_hull_meV_per_atom": 42, "band_gap_eV": 0.0, "band_gap_with_spin_orbit_eV": 0.0, "magnetic_order": "ferromagnetic", "kind_of_order_is_decided_in_this_method": false}, "notes_on_the_results": {"notes": ["Neither spin has a gap at the Fermi level in HSE06.", "The remaining notes are on the crystal's structure and ground state.", "The magnetic order is undecided, since an order that lay near or below parallel spins in rougher runs has no final run on this structure.", "A distortion to a lower symmetry strains the crystal by up to 0.3% and shifts atoms by up to 0.01 Å, which is averaged out in the structure that is given."]}, "run_times": {"this_property": ["HSE06 single point with band energies, with its SCF unconverged (12 atoms, 63 k-points, bands at 14 k-points, spin-polarised): 2.2 min on 32 vCPUs (AMD EPYC).", "HSE06 single point with band energies, 2 runs (12 atoms, 63 k-points, bands at 14 k-points, spin-polarised): 57 to 62 min each on 32 vCPUs (Intel Xeon).", "PBEsol+U single point, 3 runs (12 atoms, 12 k-points, spin-polarised): 45 s to 11 min each on 4 vCPUs (Intel Xeon), summing to 13 min.", "PBEsol+U search for the lowest filling of the orbitals (12 atoms, 12 k-points, spin-polarised, light settings): 9.1 min on 4 vCPUs (Intel Xeon).", "Together these used 66 vCPU-hours."]}}